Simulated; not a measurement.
{"formula": "Ir6Ga3Sn2B2", "space_group": "P-62m", "property": "Bader charges", "method": {"name": "r²SCAN, with Bader's analysis of the density", "program": "our DFT code", "known_error": "In our tests on over 100 crystals, our DFT code's and VASP's mean charges of an element differed by 0.01 e in the median, and by about 0.3 e at most, in perchlorates, where our DFT code's match a calculation with all the electrons."}, "notes": ["A Bader charge is not an oxidation state: in a salt it's usually smaller, and in an alloy it also counts how the atoms share the space.", "Our own script averages the atoms' charges, and gives any maximum of the density on a bond between two like atoms of a non-metal or metalloid to those atoms.", "Electrons between the atoms, as in an electride, count as an atom's unless the density has a maximum there.", "The values leave out spin–orbit coupling."], "structure": {"cell": {"a": 6.394, "c": 5.543}, "sites": [["Ir", "6i", 0.2629, 0, 0.2509], ["Ga", "3f", 0.599, 0, 0], ["Sn", "2d", "1/3", "2/3", 0.5], ["B", "1a", 0, 0, 0], ["B", "1b", 0, 0, 0.5]], "relaxed_in": "r²SCAN", "starting_structure": "a calculated one, made by putting other elements into a structure from the Materials Project or the Crystallography Open Database and relaxing it with the learned potential PET-OMat"}, "values": {"mean_charges_e": {"Ir": -0.77, "Ga": 0.78, "Sn": 0.9, "B": 0.23}, "mean_basin_volumes_Å3": {"Ir": 18.8, "Ga": 12.3, "Sn": 17.2, "B": 6.0}}, "ground_state": {"method": "r²SCAN", "program": "our DFT code", "energy_above_hull_meV_per_atom": 0, "magnetic_order": "none"}, "run_times": {"this_property": ["Our DFT code, r²SCAN single point with Bader charges (13 atoms, 576 k-points): 65 s on 4 vCPUs (AMD EPYC)."]}}